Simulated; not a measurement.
{"formula": "La3Pd2Cu9", "space_group": "Immm", "property": "relaxed structure and formation energy", "method": {"name": "r²SCAN", "program": "dft", "known_error": "On alloys and other crystals with few anions or none in our tests, it missed measured formation enthalpies by 0.05 eV per atom and volumes by 1.5% on average. Its competing phases and elements may have used any of our builds. Put on one zero, their energies agreed within 0.13 meV per atom in nine of ten, but about one magnetic run in fifty ended in another state."}, "notes": ["A learned potential took the relaxation's first steps, and DFT finished it. No distortion of lower symmetry was looked for, except any that an order of spins or orbitals brings, so the crystal may be unstable against one.", "The hull is built from a list of measured and predicted phases of these elements, in the same method. Most of those were relaxed by a learned potential and then loosely by DFT, which in a few left the potential's cell as it was.", "In our tests the cohesive energies of 22 transition metals missed by 0.4 eV per atom on average, and a compound carries its elements' errors in proportion.", "The states at the Fermi level are averaged over about 0.1 eV.", "A label such as La1 counts that element's sites, in the structure's order.", "The formation energy is relative to double hcp La, fcc Pd (ferromagnetic in r²SCAN, unlike the real metal; the moments lower that metal by about 10 meV per Pd atom) and fcc Cu.", "Our list of phases has no other structure of this formula, so none was compared."], "structure": {"cell": {"a": 4.237, "b": 8.953, "c": 12.708}, "sites": [["La", "2a", 0, 0, 0], ["La", "4i", 0, 0, 0.3052], ["Pd", "4h", 0, 0.1985, 0.5], ["Cu", "2d", 0.5, 0, 0.5], ["Cu", "8l", 0, 0.2779, 0.1219], ["Cu", "8l", 0, 0.3523, 0.324]], "relaxed_in": "r²SCAN", "before_relaxation": {"source": "a calculated one from the Alexandria database", "space_group": "Immm", "cell": {"a": 4.3, "b": 8.995, "c": 12.773}, "sites": [["La", "2a", 0, 0, 0], ["La", "4i", 0, 0, 0.307], ["Pd", "4h", 0, 0.2007, 0.5], ["Cu", "2d", 0.5, 0, 0.5], ["Cu", "8l", 0, 0.2774, 0.1232], ["Cu", "8l", 0, 0.3541, 0.3233]]}}, "values": {"formation_energy_eV_per_atom": -0.258, "energy_above_hull_meV_per_atom": 59, "cohesive_energy_eV_per_atom": 4.19, "band_gap_eV": 0.0, "states_at_fermi_level_per_eV_per_atom": 0.38, "unenhanced_sommerfeld_coefficient_mJ_per_K2_per_mol_of_atoms": 0.89, "density_g_per_cm3": 8.28, "volume_Å3_per_atom": 17.22, "magnetic_order": "none", "dimensions_of_bonding": 3, "is_polar": false, "nearest_neighbours_Å": {"Cu–Cu": 2.51, "Pd–Cu": 2.63, "La–Cu": 2.93}, "neighbours": {"La1": "12 Cu (4 at 2.93 and 8 at 3.35 Å), 4 Pd at 3.43 Å and 2 La at 3.88 Å", "La2": "14 Cu at 2.99 to 3.41 Å, 2 Pd at 3.05 Å and 1 La at 3.88 Å", "Pd": "8 Cu (6 at 2.63 and 2 at 2.77 Å) and 4 La (2 at 3.05 and 2 at 3.43 Å)", "Cu1": "4 Cu at 2.52 Å, 4 Pd at 2.77 Å and 4 La at 3.26 Å", "Cu2": "4 Cu (2 at 2.51, 1 at 2.52 and 1 at 2.65 Å), 2 Pd at 2.63 Å and 4 La (1 at 2.93, 2 at 3.05 and 1 at 3.41 Å) [1 more Cu at 3.10 Å]", "Cu3": "4 Cu (2 at 2.51, 1 at 2.64 and 1 at 2.65 Å), 1 Pd at 2.63 Å and 5 La (2 at 2.99, 1 at 3.16 and 2 at 3.35 Å)"}, "shortest_distances_of_other_pairs_Å": {"Pd–Pd": 3.55}, "lowest_mixture_of_other_formulas": [{"formula": "LaCu5", "space_group": "P6/mmm", "share_of_atoms": 0.429, "formation_energy_eV_per_atom": -0.137, "structure_is_from": "the Materials Project"}, {"formula": "LaPdCu4", "space_group": "Cmmm", "share_of_atoms": 0.429, "formation_energy_eV_per_atom": -0.319, "structure_is_from": "our own calculations"}, {"formula": "LaPd", "space_group": "Cmcm", "share_of_atoms": 0.143, "formation_energy_eV_per_atom": -0.844, "structure_is_from": "the Materials Project"}], "energy_above_that_mixture_meV_per_atom": 59}, "notes_on_the_results": {"notes": ["No lower state came from starting with parallel or opposed spins."]}, "run_times": {"relaxation_and_ground_state": ["The learned potential PET-MAD, first guess at the structure, which DFT may not use (14 atoms): 10 s on 4 vCPUs (AMD EPYC).", "r²SCAN single point, 12 runs: from 12 s (14 atoms, 48 k-points, spin-polarised) to 67 s (14 atoms, 135 k-points, spin-polarised, light settings) on 4 vCPUs, summing to 7.3 min.", "r²SCAN single point, 2 runs (28 atoms, spin-polarised, light settings): 4 s (72 k-points) and 4 s (90 k-points) on one H100 GPU.", "r²SCAN relaxation, 2 runs (14 atoms): 66 s (189 k-points, 5 steps) and 73 s (400 k-points, 4 steps) on 4 vCPUs.", "r²SCAN single point with band energies (14 atoms, 189 k-points, bands at 168 k-points): 1.9 min on 4 vCPUs (Intel Xeon Platinum 8488C).", "Together these used 47 vCPU-minutes and 8 s of an H100."]}}